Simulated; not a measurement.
{"material": "amorphous SiO₂/largely crystalline HfO₂ with an oxide layer of 75% In and 25% Ge", "family": "dipole layers between amorphous silica and largely crystalline hafnia", "design": {"dopant": "Ge", "codopant": "In", "share": 75}, "added_cations_1e14_per_cm2": {"Ge": 1.81, "In": 5.44}, "method": "Learned potentials made this structure. NEP89 quenched the two films, and PET-MAD relaxed them, and then, with every mass set to 25 u, melted the middle of the stack at 5000 K, held it at 3200 K for 4.5 ps, cooled it to 1400 K in 9 ps and then to 100 K, and relaxed it. r²SCAN at 500 eV (PAW, Γ point, dipole correction) then relaxed it for up to 12 steps, towards 0.12 eV/Å. Atoms tagged 0 stayed where the potentials put them, and those tagged 2 moved as one body. The undoped stacks' and crystalline oxides' values were calculated beforehand in the DFT code, with the same PAW files. A threshold shift is the vacuum step of a blank, which is the same stack with a layer of HfO₂, less this stack's.", "check_against_measurements": "This method missed its check: for six elements, differences between mean shifts were 0.32 V off, where 0.25 was allowed and predicting no change gives 0.44. That supports a large change's direction, and not its size. The other quantities are unchecked. No measured shift was compared for Ge. No measured shift was compared for In.", "limits": "There is no silicon channel, gate metal or fixed charge, and the layer was put at the interface by hand. The potentials have no explicit long-range electrostatics. PET-MAD's energies favour large dipoles more than r²SCAN's do, so it probably exaggerates differences between layers. The slab's free faces can set its gap. The melt's height is fixed by an assumed volume for each oxide, which the added thickness mostly repeats.", "note": "This is one small glass. Its step scatters from glass to glass by 0.6 to 1.2 V, depending on the layer, so only the mean of many is a prediction. A state's shares are as the DFT code divides it among the atoms, and another division would give other shares.", "zero_of_the_shifts": "The blank only adds HfO₂ to HfO₂, which should shift nothing, yet its vacuum step lies 0.26 ± 0.05 V from that of the stack with no layer, for an unknown cause. So the zero of these shifts is unsure by about that much, and those from the blank were mostly more negative than the measured ones. This layer's mean shift is negative from the blank and positive from the stack with no layer, so the calculation doesn't show which way it moves a threshold.", "threshold_shift_of_all_cells_V": {"mean": -0.143, "standard_error": 0.076, "cells": 127, "mean_from_the_stack_with_no_layer": 0.118}, "r2SCAN": {"vacuum_step_hafnia_less_silica_eV": -1.376, "slab_gap_eV": 2.847, "highest_filled_state_shares": {"O": 0.95, "Si": 0.0, "Hf": 0.03, "In": 0.02, "Ge": 0.0}, "lowest_empty_state_shares": {"O": 0.56, "Si": 0.01, "Hf": 0.08, "In": 0.33, "Ge": 0.02}, "threshold_shift_V": 0.36, "largest_force_left_eV_per_angstrom": 0.071, "dopants": {"Ge": {"effective_coordination_number": 3.99, "oxygen_bond_angstrom": 1.746, "share_of_its_oxygens_on_Si": 0.5, "share_of_its_oxygens_on_Hf": 0.25}, "In": {"effective_coordination_number": 4.83, "oxygen_bond_angstrom": 2.144, "share_of_its_oxygens_on_Si": 0.04, "share_of_its_oxygens_on_Hf": 0.83}}, "Si_O_Si_bridges": 44, "oxygens_on_one_Si": 8, "O_O_bonds": 0}, "structure_from_the_learned_potentials": {"cell_angstrom": [10.5, 10.5, 29.0], "elements": "O Si O O O Si Si Si Si O O Si O O O O Si O O O O O O Si O Si O O O O O Si O O O O Si O O Si O O Si O Si Si O O O Si Si Si Si O Si Si O Si O O O Si Si O O O O O O O O O O Hf O O O Hf Hf Hf O O O Hf O O O O Hf Hf Hf Hf O Hf Hf O O O O O Hf Hf O O O Hf Hf Hf O O O O O O O Hf O O O O O O O Hf O O Hf Hf Hf O O Hf O O O O Hf O O O O O O Hf In O O In In O In O O O O Ge Ge O In O O O O In O", "tags": "100111011111110000011000110101110111101010111000010100011101000001110001222211122121211111112122112221212221222211121112211212122111221122112212111111111111111111111", "positions_angstrom": [[5.254, 7.539, 11.585], [4.524, 10.298, 5.814], [1.972, 4.996, 6.36], [3.415, 0.003, 9.852], [2.358, 2.424, 9.686], [4.006, 2.986, 12.409], [3.104, 3.962, 6.93], [6.992, 5.857, 14.467], [6.246, 7.84, 10.319], [0.844, 8.568, 10.278], [7.854, 5.412, 13.176], [0.611, 9.567, 11.544], [1.02, 6.174, 12.483], [7.199, 0.559, 12.042], [4.598, 0.019, 7.452], [3.506, 0.895, 5.15], [0.924, 6.164, 6.825], [7.426, 4.479, 6.207], [9.435, 8.549, 8.524], [7.229, 8.032, 18.685], [7.502, 8.656, 10.924], [1.912, 10.171, 6.755], [0.801, 6.593, 8.394], [9.848, 1.529, 6.158], [5.996, 4.754, 15.073], [8.276, 4.198, 12.178], [3.828, 8.836, 5.59], [6.846, 1.173, 14.618], [4.62, 3.964, 6.263], [3.89, 3.991, 11.088], [9.847, 4.306, 11.817], [10.45, 7.575, 9.358], [3.237, 8.404, 8.108], [0.27, 1.339, 16.044], [3.513, 7.048, 13.483], [1.48, 4.805, 10.32], [2.566, 1.131, 10.632], [7.57, 10.186, 7.407], [8.102, 2.808, 12.952], [2.565, 8.672, 6.634], [9.569, 9.752, 11.994], [9.697, 3.078, 6.564], [6.875, 1.753, 13.138], [6.811, 6.487, 9.572], [4.924, 7.79, 13.146], [2.15, 1.126, 6.033], [9.974, 0.565, 7.471], [9.91, 5.659, 6.441], [6.497, 2.114, 6.794], [2.799, 3.987, 9.862], [7.138, 0.727, 6.223], [8.183, 10.098, 11.203], [8.919, 4.444, 6.913], [8.658, 4.427, 8.531], [4.135, 9.626, 8.736], [7.256, 4.906, 9.34], [5.431, 8.849, 9.347], [0.316, 5.44, 11.231], [6.092, 4.233, 8.409], [1.152, 0.508, 11.08], [2.488, 2.455, 6.929], [8.942, 10.105, 8.289], [6.124, 3.7, 6.866], [1.508, 7.546, 6.151], [8.492, 1.073, 5.378], [7.391, 4.267, 10.818], [8.622, 0.227, 9.758], [9.849, 6.491, 10.423], [3.309, 4.565, 8.395], [6.03, 0.002, 5.278], [0.724, 1.404, 5.301], [3.325, 1.572, 11.977], [3.599, 2.765, 22.032], [5.349, 3.882, 22.313], [0.102, 5.292, 21.831], [5.342, 5.253, 23.782], [1.445, 6.549, 19.866], [7.234, 10.153, 19.504], [7.302, 6.266, 19.849], [7.102, 1.299, 23.422], [7.1, 0.042, 21.841], [7.986, 6.3, 15.704], [1.848, 0.003, 23.794], [7.073, 2.953, 19.101], [7.096, 8.016, 22.023], [5.403, 9.469, 20.245], [1.8, 9.262, 20.311], [0.128, 2.821, 18.854], [7.055, 8.271, 16.736], [3.578, 9.917, 19.653], [0.08, 4.853, 19.642], [2.258, 4.2, 15.304], [3.587, 5.293, 21.831], [3.63, 3.184, 18.955], [8.853, 3.881, 22.316], [8.846, 5.256, 23.783], [2.398, 3.117, 16.944], [5.26, 3.477, 20.155], [8.854, 0.003, 23.793], [5.35, 0.004, 23.796], [5.347, 9.134, 22.323], [3.533, 6.419, 19.97], [3.596, 0.041, 21.839], [0.678, 7.584, 17.512], [0.102, 2.766, 22.034], [3.593, 6.544, 23.417], [1.85, 3.883, 22.32], [0.214, 8.158, 19.439], [0.101, 0.044, 21.835], [0.095, 8.018, 22.026], [5.353, 2.446, 23.842], [1.842, 7.696, 23.846], [1.213, 7.127, 15.028], [0.412, 10.145, 18.384], [6.02, 1.14, 18.755], [3.601, 1.296, 23.422], [6.812, 5.062, 18.371], [8.628, 4.161, 20.176], [3.333, 5.645, 16.027], [1.852, 2.446, 23.85], [5.347, 7.694, 23.844], [5.408, 7.13, 16.769], [3.468, 8.138, 18.684], [7.094, 6.546, 23.412], [3.798, 5.19, 18.476], [7.092, 5.292, 21.827], [5.309, 5.155, 16.919], [8.847, 9.134, 22.319], [0.101, 1.295, 23.423], [0.282, 4.55, 15.368], [4.014, 1.187, 15.527], [10.068, 6.498, 16.16], [7.103, 2.767, 22.029], [8.843, 7.696, 23.843], [5.675, 9.727, 16.251], [2.037, 3.95, 20.161], [1.845, 9.134, 22.32], [3.595, 8.017, 22.032], [9.344, 6.681, 19.777], [5.418, 6.7, 20.328], [1.846, 5.254, 23.793], [8.851, 2.446, 23.849], [8.279, 1.422, 19.821], [0.095, 6.548, 23.416], [2.23, 0.999, 16.754], [1.469, 8.996, 12.811], [5.54, 2.611, 12.736], [6.235, 1.41, 16.568], [10.296, 1.03, 19.873], [5.134, 3.148, 17.474], [2.756, 7.505, 16.782], [2.821, 9.427, 15.964], [4.683, 9.358, 13.581], [10.033, 5.171, 17.703], [9.08, 8.384, 16.022], [1.802, 7.397, 13.409], [4.328, 10.006, 15.17], [7.797, 10.221, 17.465], [9.716, 10.196, 16.682], [7.906, 2.697, 17.242], [3.161, 3.598, 13.652], [6.165, 7.226, 14.04], [9.062, 9.334, 20.207], [9.919, 3.156, 16.883], [3.103, 1.118, 18.721]]}, "structure_after_r2SCAN": {"cell_angstrom": [10.5, 10.5, 29.0], "elements": "O Si O O O Si Si Si Si O O Si O O O O Si O O O O O O Si O Si O O O O O Si O O O O Si O O Si O O Si O Si Si O O O Si Si Si Si O Si Si O Si O O O Si Si O O O O O O O O O O Hf O O O Hf Hf Hf O O O Hf O O O O Hf Hf Hf Hf O Hf Hf O O O O O Hf Hf O O O Hf Hf Hf O O O O O O O Hf O O O O O O O Hf O O Hf Hf Hf O O Hf O O O O Hf O O O O O O Hf In O O In In O In O O O O Ge Ge O In O O O O In O", "tags": "100111011111110000011000110101110111101010111000010100011101000001110001222211122121211111112122112221212221222211121112211212122111221122112212111111111111111111111", "positions_angstrom": [[5.309, 7.431, 11.472], [4.524, 10.298, 5.814], [1.972, 4.996, 6.36], [3.392, -0.004, 9.834], [2.34, 2.43, 9.691], [4.093, 2.956, 12.336], [3.104, 3.962, 6.93], [7.091, 5.804, 14.345], [6.288, 7.823, 10.236], [0.865, 8.576, 10.255], [7.997, 5.373, 13.085], [0.635, 9.562, 11.528], [0.986, 6.159, 12.457], [7.208, 0.508, 11.966], [4.598, 0.019, 7.452], [3.506, 0.895, 5.15], [0.924, 6.164, 6.825], [7.426, 4.479, 6.207], [9.435, 8.549, 8.524], [7.444, 7.957, 18.485], [7.542, 8.623, 10.86], [1.912, 10.171, 6.755], [0.801, 6.593, 8.394], [9.848, 1.529, 6.158], [6.118, 4.676, 14.926], [8.343, 4.144, 12.085], [3.828, 8.836, 5.59], [6.941, 1.115, 14.506], [4.62, 3.964, 6.263], [3.966, 3.958, 11.023], [9.898, 4.23, 11.667], [10.458, 7.583, 9.35], [3.237, 8.404, 8.108], [0.398, 1.293, 15.84], [3.574, 6.978, 13.335], [1.553, 4.851, 10.305], [2.562, 1.132, 10.624], [7.57, 10.186, 7.407], [8.184, 2.746, 12.842], [2.565, 8.672, 6.634], [9.589, 9.706, 11.988], [9.697, 3.078, 6.564], [6.941, 1.718, 13.044], [6.864, 6.497, 9.468], [4.995, 7.713, 13.024], [2.15, 1.126, 6.033], [9.974, 0.565, 7.471], [9.91, 5.659, 6.441], [6.497, 2.114, 6.794], [2.828, 3.98, 9.853], [7.138, 0.727, 6.223], [8.218, 10.056, 11.171], [8.919, 4.444, 6.913], [8.658, 4.427, 8.531], [4.135, 9.626, 8.736], [7.263, 4.905, 9.316], [5.447, 8.862, 9.323], [0.337, 5.43, 11.174], [6.092, 4.233, 8.409], [1.151, 0.52, 11.096], [2.488, 2.455, 6.929], [8.942, 10.105, 8.289], [6.124, 3.7, 6.866], [1.508, 7.546, 6.151], [8.492, 1.073, 5.378], [7.382, 4.265, 10.786], [8.665, 0.228, 9.756], [9.856, 6.496, 10.405], [3.309, 4.565, 8.395], [6.03, 0.002, 5.278], [0.724, 1.404, 5.301], [3.376, 1.553, 11.94], [3.804, 2.679, 21.831], [5.555, 3.795, 22.113], [0.308, 5.206, 21.631], [5.548, 5.166, 23.582], [1.647, 6.475, 19.656], [7.424, 10.067, 19.309], [7.502, 6.204, 19.66], [7.307, 1.212, 23.222], [7.305, -0.044, 21.64], [8.08, 6.263, 15.577], [2.054, -0.084, 23.594], [7.272, 2.877, 18.949], [7.302, 7.93, 21.823], [5.601, 9.383, 20.053], [2.002, 9.204, 20.112], [0.313, 2.75, 18.645], [7.198, 8.207, 16.538], [3.786, 9.864, 19.461], [0.275, 4.779, 19.449], [2.365, 4.187, 15.193], [3.793, 5.206, 21.631], [3.8, 3.101, 18.793], [9.058, 3.794, 22.115], [9.051, 5.169, 23.582], [2.534, 3.072, 16.797], [5.453, 3.386, 19.981], [9.06, -0.083, 23.592], [5.555, -0.083, 23.595], [5.552, 9.047, 22.122], [3.741, 6.372, 19.798], [3.802, -0.045, 21.638], [0.801, 7.52, 17.353], [0.307, 2.679, 21.833], [3.798, 6.457, 23.216], [2.055, 3.797, 22.119], [0.404, 8.094, 19.268], [0.306, -0.043, 21.634], [0.301, 7.931, 21.826], [5.558, 2.359, 23.642], [2.047, 7.61, 23.646], [1.348, 7.056, 14.927], [0.597, 10.094, 18.16], [6.186, 1.06, 18.612], [3.806, 1.21, 23.222], [6.99, 4.972, 18.217], [8.832, 4.072, 19.985], [3.464, 5.603, 15.917], [2.058, 2.359, 23.649], [5.553, 7.607, 23.644], [5.58, 7.047, 16.643], [3.667, 8.079, 18.514], [7.3, 6.46, 23.211], [3.986, 5.105, 18.339], [7.298, 5.205, 21.627], [5.466, 5.083, 16.789], [9.053, 9.047, 22.118], [0.307, 1.208, 23.222], [0.384, 4.504, 15.206], [4.126, 1.126, 15.366], [10.183, 6.438, 16.003], [7.309, 2.68, 21.828], [9.048, 7.609, 23.643], [5.798, 9.65, 16.078], [2.214, 3.851, 19.983], [2.051, 9.047, 22.119], [3.8, 7.93, 21.832], [9.54, 6.616, 19.634], [5.626, 6.647, 20.153], [2.052, 5.167, 23.593], [9.056, 2.36, 23.649], [8.479, 1.334, 19.631], [0.301, 6.461, 23.216], [2.341, 0.95, 16.585], [1.517, 8.981, 12.771], [5.622, 2.583, 12.642], [6.353, 1.342, 16.442], [10.497, 0.962, 19.662], [5.282, 3.066, 17.305], [2.884, 7.46, 16.65], [2.943, 9.355, 15.794], [4.771, 9.284, 13.427], [10.163, 5.116, 17.543], [9.224, 8.332, 15.796], [1.875, 7.365, 13.303], [4.443, 9.952, 15.014], [7.94, 10.159, 17.26], [9.864, 10.136, 16.471], [8.054, 2.622, 17.08], [3.279, 3.598, 13.569], [6.242, 7.155, 13.912], [9.262, 9.272, 20.009], [10.046, 3.096, 16.697], [3.269, 1.049, 18.537]]}, "run_times": ["melt and quench of 2 cells with the learned potential PET-MAD, 64 runs (165 atoms): 2,403 to 6,592 s each on 4 vCPUs (AMD EPYC, Intel Xeon).", "r²SCAN relaxation, 128 runs (165 atoms): 144 to 1,420 s each on 16 vCPUs (AMD EPYC, Intel Xeon).", "HSE06 single point, 4 runs (165 atoms): 436 to 690 s each on 16 vCPUs (AMD EPYC, Intel Xeon)."]}